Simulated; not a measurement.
{"formula": "TiNb2Rh9", "space_group": "P4/mmm", "property": "optical response and colour of a metal", "method": {"name": "r²SCAN", "program": "dft", "known_error": "In our tests on 21 metals, its reflectance near 633 nm missed the measured one by 4 percentage points in the median, but by 19 to 28 in copper, TiN and AuAl₂, and in an earlier test by 38 in VN."}, "notes": ["The spectrum is that of independent particles, without local fields or spin–orbit coupling. The free electrons' damping isn't calculated, but taken as 0.1 eV. The transitions between bands are smeared by 0.1 eV, and their lifetimes, which would smooth peaks and dips, are left out.", "A reflectance is a flat surface's at normal incidence, and the colour is that of its mirror reflection in daylight. They and ε are means over polarisations. The film is free-standing and has that mean ε, and the sunlight is AM1.5G. The sphere is far smaller than the wavelength, and a value for a range is a mean over photon energy.", "The lowest plasmon is taken as the first energy at which ε₁ rises through zero with an ε₂ under 2, or under 5 if that zero is sharp. The strongest peak of energy loss can lie far higher. Over 8 eV ε₁ often grazes zero, so the plasmon can be many eV wide, and another zero could have counted. Its energy hasn't been tested against measurement."], "values": {"unscreened_plasma_energy_of_free_electrons_eV": 5.56, "least_unscreened_plasma_energy_over_polarisations_eV": 5.2, "polarisation_of_plasmon_and_onset": "none, as they are those of the mean ε", "lowest_plasmon_eV": 9.63, "interband_onset_eV": null, "reflectance_percent": {"450 nm": 68, "550 nm": 63, "633 nm": 65, "650 nm": 66}, "permittivity_at_633_nm": {"ε1": 2.9, "ε2": 44}, "interband_ε2": {"0.5 eV": 20, "0.75 eV": 31, "1 eV": 54, "1.25 eV": 36, "1.5 eV": 40, "2 eV": 43, "3 eV": 39, "5 eV": 8.3}, "colour_CIELAB": {"L*": 84, "a*": 3, "b*": -4, "C*": 5}, "sunlight_absorbed_by_an_opaque_piece_percent": 35, "daylight_through_a_10_nm_film_percent": 9, "width_of_hyperbolic_range_eV": 0.0, "absorption_of_a_small_sphere_in_water_um2_per_um3": {"400 to 700 nm": 5.8, "700 to 1350 nm": 2.7}, "mean_interband_ε2_from_800_to_2500_nm": 37}, "structure": {"cell": {"a": 3.852, "c": 11.549}, "sites": [["Ti", "1a", 0, 0, 0], ["Nb", "2g", 0, 0, 0.3305], ["Rh", "1c", 0.5, 0.5, 0], ["Rh", "2e", 0, 0.5, 0.5], ["Rh", "2h", 0.5, 0.5, 0.3329], ["Rh", "4i", 0, 0.5, 0.1651]], "relaxed_in": "r²SCAN", "starting_structure": "a calculated one from the Alexandria database"}, "ground_state": {"method": "r²SCAN", "program": "dft", "energy_above_hull_meV_per_atom": 0, "magnetic_order": "none"}, "notes_on_the_results": {"notes": ["The free electrons' plasma energy is 5.56 eV (5.7 across c and 5.2 along c). The mean ε₁ first rises through zero at 0.72 eV, but with an ε₂ of 36 that is too damped to count as a plasmon. The lowest zero that is sharp, or has little loss, is the plasmon at 9.63 eV.", "Up to 8 eV, the mean ε₂ of the transitions between bands has local peaks of 54 at 1.0 eV, 55 at 1.8 eV and 47 at 2.7 eV. It is already over 1 at 0.3 eV, the lowest energy that is looked at, so no onset is given. A clear window, in which it stays under 1 just above the plasmon, is looked for only where the plasmon lies under 5 eV.", "Between 0.5 and 5 eV, a small sphere of it in water absorbs with its most prominent peak at 1.28 eV, where its cross-section for each volume is 3.3 μm² per μm³ and ε is 11 + 35i for the polarisation that absorbs most. By 5 eV that cross-section has risen further, to 41. The sphere's plasmon needs ε₁ near −3.5 and a small ε₂."]}, "run_times": {"this_property": ["r²SCAN single point with independent-particle optics (12 atoms, 384 k-points, 192-point k-mesh for the optics, 211 bands, k·p interpolation between the k-points): 4.3 min on 4 vCPUs (AMD EPYC)."]}}